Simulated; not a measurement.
{"formula": "Na2CoSe2", "space_group": "Ibam", "property": "orbital make-up of the electronic states", "method": {"name": "r²SCAN, with Löwdin's projections of the states", "program": "our DFT code", "known_error": "In our tests on 61 crystals, our DFT code and VASP agreed within 0.05 eV on a centre and 1 point on a share nine times in ten, but another choice of orbitals often changes a share by 10 to 60% of itself, and typically moves a centre by 0.1 eV, or by 0.3 for an early metal's d and 0.7 for a metal's p."}, "notes": ["Our DFT code projects the states on free atoms' orbitals, made orthogonal by Löwdin's method, and our own script averages over energy, so counts and shares are approximate.", "A shell's centre is the mean energy of the middle 80% of its filled states, over all its element's atoms, and its marks are the means around their 10% and 90% points. Its count includes its share of the bonds, so a formally empty shell has one too.", "Energies are from the valence-band top, and states are counted down to −12 eV, or −17 for Se 4p. A shell may have gaps between its marks, so its centre is a mean and needn't be a level. Weight in a distant band can pull a mark far out, and the centre too.", "The shares of the highest filled and the lowest empty state are means over any states that are degenerate with them. Those within 0.3 eV can differ, since a flatter band nearby can outweigh that state.", "The rest of the states lies in shells that aren't named, such as most elements' outer s, or in no orbital, as between the atoms. Most metals' empty p shells aren't projected on, so their neighbours' counts and shares take in part of that weight.", "These states are calculated without spin–orbit coupling, which would split Se 4p.", "The remaining notes are on the crystal's structure and ground state.", "r²SCAN can choose the wrong magnetic order, or give one to a crystal that really has none."], "caution": "The crystal's structure or ground state is in some doubt; see the notes after the results.", "structure": {"cell": {"a": 6.499, "b": 11.786, "c": 5.984}, "sites": [["Na", "8j", 0.1632, 0.3591, 0], ["Co", "4a", 0, 0, 0.25], ["Se", "8j", 0.2097, 0.1127, 0]], "relaxed_in": "r²SCAN", "starting_structure": "a calculated one from the Materials Project"}, "values": {"filled_shells": {"Co 3d": {"electrons_per_atom": 7.5, "centre_eV": -2.42, "lower_mark_eV": -4.2, "upper_mark_eV": -0.4}, "Se 4p": {"electrons_per_atom": 5.1, "centre_eV": -2.54, "lower_mark_eV": -4.3, "upper_mark_eV": -0.8}}, "shares_within_0.3_eV_of_the_valence_band_top_percent": {"Co 3d": 61, "Se 4p": 37, "the rest": 3}, "shares_within_0.3_eV_of_the_conduction_band_bottom_percent": {"Co 3d": 72, "Se 4p": 19, "the rest": 9}, "shares_of_the_highest_filled_state_percent": {"Co 3d": 54, "Se 4p": 44, "the rest": 1}, "shares_of_the_lowest_empty_state_percent": {"Co 3d": 77, "Se 4p": 11, "the rest": 12}}, "ground_state": {"method": "r²SCAN", "program": "our DFT code", "energy_above_hull_meV_per_atom": 0, "magnetic_order": "antiferromagnetic"}, "notes_on_the_results": {"notes": ["The remaining notes are on the crystal's structure and ground state.", "Without a U, the gap in r²SCAN of a compound with moments on an open d shell can be several times too narrow."]}, "run_times": {"this_property": ["Our DFT code, r²SCAN single point with density of states (10 atoms, 5×5×5 k-mesh, 11×11×11 k-mesh for the density of states, spin-polarised): 76 s on 16 vCPUs (AMD EPYC)."]}}